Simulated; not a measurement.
{"formula": "Ba3Mn2IrO9", "space_group": "R-3m", "property": "lattice thermal conductivity", "of": {"temperature_K": 300}, "method": {"name": "the phonons' Boltzmann equation with three-phonon, four-phonon and isotope scattering but none by spins, and wave-like tunnelling between branches, on forces from r²SCAN+U", "program": "The DFT code, phono3py 4.13 and FourPhonon 1.3, with our own scripts for the force constants", "known_error": "Our test against measurement left out runs that failed such a check."}, "notes": ["The crystal is taken as perfectly ordered, and any mixing of its elements on one kind of site, as in a solid solution, would usually lower the conductivity, and greatly if their masses differ widely.", "An element's sites are numbered in the order in which the structure lists them.", "Wavevectors q are in the reciprocal axes of the conventional cell.", "The values leave out spin–orbit coupling.", "The remaining notes are on the crystal's structure and ground state.", "The magnetic orders were compared without spin–orbit coupling, which is strong on Ir, and can change which is lowest.", "r²SCAN+U can choose the wrong magnetic order, or give one to a crystal that really has none."], "caution": "Some of these results are doubtful; see the notes after them.", "values": {"conductivity_W_per_m_K": null}, "structure": {"cell": {"a": 5.675, "c": 21.682}, "sites": [["Ba", "3a", 0, 0, 0], ["Ba", "6c", 0, 0, 0.2226], ["Mn", "6c", 0, 0, 0.3796], ["Ir", "3b", 0, 0, 0.5], ["O", "9e", 0.5, 0, 0], ["O", "18h", 0.15, 0.85, 0.5623]], "relaxed_in": "r²SCAN+U (U = 1.7 eV on Mn)", "starting_structure": "a calculated one from the Materials Project"}, "ground_state": {"method": "r²SCAN+U", "program": "dft", "energy_above_hull_meV_per_atom": 25, "magnetic_order": "antiferromagnetic"}, "notes_on_the_results": {"notes": ["The conductivity isn't settled, since the fitted force constants miss the cubic forces by 39.6%, where the limit is 25%. That is a failure of the fit, which in a magnet or a metal can come of the electrons changing their state as the atoms move.", "Its phonons' widths are on average 12.0% of their frequencies, where we trust this perturbation theory only up to 8%. The solution itself came to 1.53 W/(m K), as a mean over directions. That and the figures below may be far off, and count as no values. In our tests, crystals that were too anharmonic mostly came out at 0.4 to 0.9 times their measured conductivities, but CuI at 4 times. The force constants were fitted to the forces in 44 randomly displaced supercells, without the long-range forces of Born charges, for which the crystal's gap in r²SCAN+U is too narrow.", "By direction, the solution came to 1.33 W/(m K) in the plane of a and b, and 1.92 along c.", "The forces are those of the antiferromagnetic state that was calculated, at 0 K. Its spins or orbitals then have less symmetry than the crystal, so the fit averages the force constants over their domains, and misses the harmonic forces by 9.0%. Heat that the spins carry is left out, and so is their scattering of phonons. That scattering would lower the lattice's part, above all where the spins are disordered. In our test at 300 K, MnF₂, MnO and MnTe, and NiO and Fe₂O₃ with a U, came out at 0.7 to 1.4 times their measured conductivities, but Cr₂O₃ at 3.4 times.", "The heat capacity is 2.53 MJ/(m³ K). In displacements as large as classical thermal motion's, the cubic forces are 19% of the harmonic ones. The strongest bonds set that figure, which says little of a loosely held atom. Over all the modes, most of which carry little heat, the phonons' widths are on average 12.0% of their frequencies. Four-phonon collisions make 6% of the scattering of those that carry the heat.", "Half of the heat is carried by phonons below 58 cm⁻¹, and nine tenths below 279, in a spectrum that reaches 646. Half is carried by free paths of over 5.3 nm, in modes that hold 1.2% of the heat capacity. Half is carried by phonons that are faster than 2.5 km/s, and half by those that live longer than 2.1 ps. These medians follow whichever modes still carry the heat, so more scattering can raise them.", "By frequency, in steps of 50 cm⁻¹ from zero, the shares of the heat are 39, 26, 6, 7, 9, 4, 4 and 2%, with 4% above 400. By branch, counted from the lowest at each wavevector, the first 6 carry 8, 24, 26, 2, 2 and 2%, and the other 39 together 36%.", "These are the 8 modes with the largest shares of the heat on this mesh of 441 wavevectors, each with its number of equivalent wavevectors, its frequency, speed and lifetime, and their joint share: branch 3 at q = (1/7, 0, 0), ×6, 50 cm⁻¹, 4.4 km/s, 9.6 ps, 10.7%; branch 3 at q = (0, 0, 1/3), ×2, 28 cm⁻¹, 5.2 km/s, 28 ps, 6.7%; branch 2 at q = (1/7, 0, 0), ×6, 27 cm⁻¹, 2.7 km/s, 13 ps, 5.6%; branch 3 at q = (1/7, 0, 1/3), ×6, 54 cm⁻¹, 4.5 km/s, 3.7 ps, 3.6%; branch 2 at q = (0, 1/7, 1/3), ×6, 31 cm⁻¹, 2.7 km/s, 8.8 ps, 3.1%; branch 2 at q = (1/7, 0, 2/3), ×6, 44 cm⁻¹, 2.5 km/s, 11 ps, 2.6%; branch 1 at q = (1/7, 0, 1/3), ×6, 29 cm⁻¹, 3.7 km/s, 2.1 ps, 1.4%; branch 2 at q = (1/7, 1/7, 1/3), ×12, 48 cm⁻¹, 2.3 km/s, 3.6 ps, 1.4%. The modes nearest Γ also stand for the longer waves that the mesh misses, so their shares, and those of the lowest frequencies, depend on the mesh.", "It would be 4% higher without four-phonon scattering, the same with one isotope of each element, and 1% lower by relaxation times, which treat every collision as resisting the flow. Tunnelling between modes gives 34% of it, or 0.52 W/(m K), which is left out of the shares of the heat above. Our own correction for the longest sound waves, which phono3py's mesh samples poorly, gives 8% of the conductivity. In grains of 100 nm, whose walls scatter every phonon, it is 1.38 W/(m K), or 90% as much. That includes 0.52 W/(m K) of tunnelling, which was calculated again with the walls' scattering added to the modes' widths. Of the heat in those grains, tunnelling aside, half is carried below 72 cm⁻¹ and nine tenths below 310, and the lowest three branches carry 51%. With tunnelling, the conductivity within such a grain is 1.19 W/(m K) along a, 1.19 along b and 1.76 along c. Tunnelling isn't calculated again for the mean values without four-phonon scattering and with one isotope of each element, but is held at 0.52 W/(m K).", "By the fitted force constants, the lowest optical mode at Γ is 82 cm⁻¹, moving the atoms mostly perpendicular to c, with 38% of its kinetic energy on O (31% on O1), 30% on Ba (26% on Ba1) and 25% on Ir; and the lowest mode of the waves that double the cell, at q = (0, 0, 3/2), is 32 cm⁻¹, moving the atoms mostly perpendicular to c, with 52% of its kinetic energy on Ba (30% on Ba1 and 21% on Ba2), 25% on Mn and 24% on O (16% on O1). Under 40 cm⁻¹ the fit can be off by tens of cm⁻¹, and can hide a weak instability. A mode can be low because its atoms are heavy, so these shares needn't show which atom is held most loosely.", "At 300 K its phonons are strongly damped. Heat then also shifts their frequencies, which is left out, and can change the value by a third or more.", "A separate calculation of its harmonic spectrum, by frozen waves, found no imaginary mode at its own wavevectors.", "The remaining notes are on the crystal's structure and ground state.", "In its magnetic order, a distortion strains the crystal by up to 0.8% and shifts atoms by up to 0.04 Å, which is averaged out in the structure that is given.", "The ground state's band edges weren't searched for again with spin–orbit coupling, so its gap with that may be too wide.", "The crystal has moments on Ir, which has no U, and in our tests on such compounds so narrow a gap in r²SCAN+U was typically a seventh of HSE06's."]}, "run_times": {"this_property": ["Drawing of randomly displaced supercells: 3 s on 4 vCPUs (AMD EPYC).", "r²SCAN+U single point, 46 runs (spin-polarised): from 3.4 min (90 atoms, 18 k-points) to 44 min (150 atoms, 24 k-points) on 16 vCPUs, summing to 12 h.", "r²SCAN+U single point, 2 runs (spin-polarised): 21 min (150 atoms, 40 k-points) and 25 min (120 atoms, 36 k-points) on 32 vCPUs (AMD EPYC).", "phono3py and FourPhonon, phonon Boltzmann transport with three-phonon scattering and randomly sampled four-phonon processes, after a fit of force constants to given forces (15 atoms, 441 three-phonon q-points): 3.2 min on 16 vCPUs (Intel Xeon).", "Together these used 211 vCPU-hours."]}}